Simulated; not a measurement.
{"formula": "KSi2P3", "space_group": "C2/c", "property": "point defect", "of": {"defect": "Si on P's site", "site": ["P", "8f", 0.1345, 0.1942, 0.3151]}, "method": {"name": "DD-RSH-CAM supercell at one k-point, with the atoms held where r²SCAN left them after a search in PBEsol, and corrected for its size", "program": "VASP 6.6.1, with our DFT code for the band gap and the permittivities, and pydefect 0.10.1 for the correction", "known_error": "This sort of defect wasn't checked systematically, but donors' levels deeper than 0.1 eV were 0.4 eV from measured ones on average, and anion vacancies' 0.2 eV."}, "notes": ["Charges from +1 to −1 were calculated, in a supercell of 96 atoms whose images lie 10.2 Å apart. There, at one mean-value k-point, away from Γ, VASP relaxed ten defect structures with PBEsol, and then, with r²SCAN, the best at each charge that the defect held. A relaxation stops, often at its first step in the second functional, once it is predicted to gain under 4 meV more in the first or 8 meV in the second, and that gain is counted. One that runs out of steps may have up to 50 meV left. The size correction (after Kumagai and Oba) uses a static permittivity of 8.9 to 11.3 by axis. Of three sites it is on the one that is lowest at a charge of −1, by 0.04 and 0.57 eV in PBEsol. Its other charges were started only there, and on another site its levels may differ. Of the six sites that P has, only three were calculated.", "Only the nearest neighbours are listed, so longer bonds may be left out.", "The remaining notes are on the crystal's structure and ground state.", "The gap in r²SCAN is typically 20 to 30% too narrow, by our tests."], "values": {"host_band_gap_eV": 1.9, "stable_charges": [1, 0, -1], "transition_levels": [{"charges": "+1/0", "above_valence_band_eV": 0.45, "below_conduction_band_eV": 1.45}, {"charges": "0/-1", "above_valence_band_eV": 1.16, "below_conduction_band_eV": 0.74}]}, "structure": {"cell": {"a": 10.17, "b": 10.169, "c": 21.15, "beta": 96.91}, "sites": [["K", "8f", 0.0791, 0.1877, 0.0678], ["K", "8f", 0.1703, 0.4371, 0.432], ["Si", "4e", 0, 0.0605, 0.25], ["Si", "4e", 0, 0.5643, 0.25], ["Si", "8f", 0.0311, 0.1876, 0.874], ["Si", "8f", 0.2191, 0.4376, 0.6265], ["Si", "8f", 0.2481, 0.1876, 0.75], ["P", "8f", 0.0786, 0.3129, 0.5637], ["P", "8f", 0.1019, 0.4306, 0.185], ["P", "8f", 0.1155, 0.0554, 0.6838], ["P", "8f", 0.1345, 0.1942, 0.3151], ["P", "8f", 0.1487, 0.3197, 0.8162], ["P", "8f", 0.1719, 0.0624, 0.9364]], "relaxed_in": "r²SCAN", "starting_structure": "a measured one from the Crystallography Open Database"}, "ground_state": {"method": "r²SCAN", "program": "our DFT code", "energy_above_hull_meV_per_atom": 0, "magnetic_order": "none"}, "notes_on_the_results": {"notes": ["VASP then ran DD-RSH-CAM on three of the defect's structures and on the perfect cell, with the atoms held. Those are the states that were stable in r²SCAN or might become so, and the hybrid hasn't tested any other charge. The valence-band top is the perfect cell's highest level, moved by r²SCAN's step from its k-point to the true top, and the gap of 1.9 eV is DD-RSH-CAM's by our DFT code. DD-RSH-CAM's share of exact exchange falls from 100% at short range to 14% at long range, which is the inverse of the crystal's electronic permittivity, and is half way between at 0.4 Å.", "As the Fermi level rises through the gap, the defect's charge goes from +1 to 0, then −1. (+1/0) lies 0.45 eV above the valence-band top and 1.45 eV below the conduction-band bottom. (0/−1) lies 1.16 eV above the valence-band top and 0.74 eV below the conduction-band bottom.", "Counting from the valence-band top, the study from r²SCAN's energies, in HSE06's gap of 1.7 eV, has (+1/0) at 0.33 eV; (0/−1) at 1.03 eV. That puts (+1/0) 1.36 eV and (0/−1) 0.65 eV below HSE06's conduction-band bottom.", "At a charge of −1, it has 3 Si at 2.31 Å, where P had 3 Si at 2.27 Å. At a charge of 0, with one unpaired electron and 52% of the atoms' spin on one Si, it has 3 Si at 2.32 Å, where P had 3 Si at 2.27 Å. At a charge of +1, it has 3 Si at 2.34 to 2.46 Å and 1 P at 2.69 Å, where P had 3 Si at 2.27 Å, and lies 0.3 Å off the site."]}, "run_times": {"this_property": ["Our DFT code, r²SCAN DFPT permittivity and Born charges with their ground state (48 atoms, 24 k-points, further k-points of its own for the field's response): 2.4 min on 16 vCPUs (AMD EPYC).", "Our DFT code, RPA@r²SCAN dielectric matrix at one q-point with its ground state (48 atoms, 2 k-points, 4,529 empty bands, 100 eV screening cutoff): 10 min on 16 vCPUs (AMD EPYC).", "Our DFT code, DD-RSH-CAM single point (48 atoms, 9 k-points): 2.7 min on 32 vCPUs (AMD EPYC).", "Our DFT code, DD-RSH-CAM's screened stand-in single point with band energies (48 atoms, 9 k-points, bands at 1 k-point): 3.4 min on 32 vCPUs (Intel Xeon).", "Our DFT code, r²SCAN single point (48 atoms, 15 k-points): 9 s on 16 vCPUs (AMD EPYC).", "Our DFT code, HSE06 single point with band energies (48 atoms, 9 k-points, bands at 1 k-point): 3.2 min on 32 vCPUs (Intel Xeon).", "Our DFT code, r²SCAN single point with band energies (48 atoms, 18 k-points, bands at 4 k-points): 28 s on 4 vCPUs (Intel Xeon 6975P-C).", "Our DFT code, r²SCAN DFPT Γ-point phonons, permittivity and Born charges with their ground state (48 atoms, 24 k-points, further k-points of its own for the field's response): 5.1 min on 16 vCPUs (AMD EPYC).", "pydefect, finite-size charge corrections, 11 runs: 2 to 3 s each on 4 vCPUs, summing to 23 s.", "Its runs, timed or not, include those on the perfect crystal, and the semilocal search for the defect's structures."]}}